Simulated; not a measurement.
{"formula": "Ta3Co5", "space_group": "Cmcm", "property": "magnetic ground state among collinear orders", "method": {"name": "r²SCAN", "program": "dft", "known_error": "On metals of V to Ni other than oxides and halides in our tests, it told rightly whether a magnet has a net moment or is an antiferromagnet in 82 of 96, made strong magnets' net moments 14% too large on average, and gave moments to 13 of 22 that have no magnetic order. Its competing phases and elements may have used any of our builds. Put on one zero, their energies agreed within 0.13 meV per atom in nine of ten, but about one magnetic run in fifty ended in another state."}, "notes": ["The moments are spins alone, and a site's is that within a sphere whose radius is about 0.4 of its atom's shortest bond.", "A label such as Co1 counts that element's sites, in the structure's order.", "The values with spin–orbit coupling rest on a further run, with no atom moved and the spins started along c. All the others leave it out.", "r²SCAN puts the magnetic metals Cr, Fe and Co too low in energy beside many of their compounds, so one that has been made can seem unstable, most of all where that element is among its competing phases.", "Plain r²SCAN's moments in the antiferromagnetic metals that we tested were about right where the measured ones are large, but 1 to 2 μB too high where those are about 2 μB or less. Plain r²SCAN also gives moments, small or large, to many metals that have no magnetic order."], "caution": "Some of these results are doubtful; see the notes after them.", "values": {"magnetic_order": "antiferromagnetic", "kind_of_order_is_decided_in_this_method": false, "net_moment_μB_per_formula_unit": 0.0, "site_moments_μB": {"Co1": [1.67, -1.67], "Co2": [0.82, -0.82], "Co3": [1.46, -1.46]}, "with_spin_orbit": {"sizes_of_spin_moments_μB": {"Co": {"from": 0.81, "to": 1.67}}}, "without_it_on_the_same_k_points": {"sizes_of_spin_moments_μB": {"Co": {"from": 0.82, "to": 1.67}}}, "list_of_orders": [{"order": "parallel spins", "energy_meV_per_magnetic_atom": -22}, {"order": "spins opposed in half of the Co1–Co3 pairs at 2.55 Å, none of the Co2–Co2 pairs at 2.66 Å, half of the Co2–Co3 pairs at 2.90 Å and none of the Co1–Co1 pairs at 4.18 Å", "energy_meV_per_magnetic_atom": -20}, {"order": "spins opposed in half of the Co1–Co3 pairs at 2.55 Å, all of the Co2–Co2 pairs at 2.66 Å, none of the Co2–Co3 pairs at 2.90 Å and none of the Co1–Co1 pairs at 4.18 Å", "energy_meV_per_magnetic_atom": -18.3}, {"order": "the ground state's order (spins opposed in half of the Co1–Co3 pairs at 2.55 Å, all of the Co2–Co2 pairs at 2.66 Å, none of the Co2–Co3 pairs at 2.90 Å and all of the Co1–Co1 pairs at 4.18 Å)", "energy_meV_per_magnetic_atom": -17.8}, {"order": "spins opposed in all of the Co1–Co3 pairs at 2.55 Å, none of the Co2–Co2 pairs at 2.66 Å, none of the Co2–Co3 pairs at 2.90 Å and none of the Co1–Co1 pairs at 4.18 Å", "energy_meV_per_magnetic_atom": 0}]}, "structure": {"cell": {"a": 8.002, "b": 6.37, "c": 8.359}, "sites": [["Ta", "4c", 0, 0.021, 0.25], ["Ta", "8e", 0.291, 0, 0], ["Co", "4c", 0, 0.4877, 0.25], ["Co", "8f", 0, 0.2096, 0.5078], ["Co", "8g", 0.2373, 0.7472, 0.25]], "relaxed_in": "r²SCAN", "starting_structure": "a calculated one from the Alexandria database"}, "ground_state": {"method": "r²SCAN", "program": "dft", "energy_above_hull_meV_per_atom": 47}, "notes_on_the_results": {"notes": ["By their coarse meshes of k-points, the list's energies can be several meV off.", "The crystal's relaxation moved far from the starting structure.", "The magnetic order is undecided, since the lowest states are too close to rank with confidence. One of them has a net moment of 4.6 μB per formula unit, and the values are for another. Spins are parallel out to 2.52 Å, and opposed in all of the Co1–Co3 pairs at 2.60 Å and in all of the Co2–Co2 pairs at 2.67 Å.", "This is the lowest state found from 70 collinear starts. The list's distances and energies, per Co, are from rougher runs with fewer k-points, on the structure relaxed from parallel spins. With the two compared states relaxed and with the full k-points, this state lies 2.9 meV per Co below parallel spins. The list leaves out further states, from −17.3 up."]}}